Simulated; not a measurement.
{"material": "amorphous SiO₂/largely crystalline HfO₂ with an oxide layer of 75% Mg and 25% Ge", "family": "dipole layers between amorphous silica and largely crystalline hafnia", "design": {"dopant": "Ge", "codopant": "Mg", "share": 75}, "added_cations_1e14_per_cm2": {"Ge": 1.81, "Mg": 5.44}, "method": "Learned potentials made this structure. NEP89 quenched the two films, and PET-MAD relaxed them, and then, with every mass set to 25 u, melted the middle of the stack at 5000 K, held it at 3200 K for 4.5 ps, cooled it to 1400 K in 9 ps and then to 100 K, and relaxed it. r²SCAN at 500 eV (PAW, Γ point, dipole correction) then relaxed it for up to 12 steps, towards 0.12 eV/Å. Atoms tagged 0 stayed where the potentials put them, and those tagged 2 moved as one body. The undoped stacks' and crystalline oxides' values were calculated beforehand in the DFT code, with the same PAW files. A threshold shift is the vacuum step of a blank, which is the same stack with a layer of HfO₂, less this stack's.", "check_against_measurements": "This method missed its check: for six elements, differences between mean shifts were 0.32 V off, where 0.25 was allowed and predicting no change gives 0.44. That supports a large change's direction, and not its size. The other quantities are unchecked. No measured shift was compared for Ge.", "limits": "There is no silicon channel, gate metal or fixed charge, and the layer was put at the interface by hand. The potentials have no explicit long-range electrostatics. PET-MAD's energies favour large dipoles more than r²SCAN's do, so it probably exaggerates differences between layers. The slab's free faces can set its gap. The melt's height is fixed by an assumed volume for each oxide, which the added thickness mostly repeats.", "note": "This is one small glass. Its step scatters from glass to glass by 0.6 to 1.2 V, depending on the layer, so only the mean of many is a prediction. A state's shares are as the DFT code divides it among the atoms, and another division would give other shares.", "zero_of_the_shifts": "The blank only adds HfO₂ to HfO₂, which should shift nothing, yet its vacuum step lies 0.26 ± 0.05 V from that of the stack with no layer, for an unknown cause. So the zero of these shifts is unsure by about that much, and those from the blank were mostly more negative than the measured ones.", "threshold_shift_of_all_cells_V": {"mean": -0.305, "standard_error": 0.086, "cells": 127, "mean_from_the_stack_with_no_layer": -0.042}, "r2SCAN": {"vacuum_step_hafnia_less_silica_eV": -1.281, "slab_gap_eV": 3.563, "highest_filled_state_shares": {"Si": 0.0, "O": 0.95, "Hf": 0.04, "Mg": 0.01, "Ge": 0.0}, "lowest_empty_state_shares": {"Si": 0.01, "O": 0.55, "Hf": 0.3, "Mg": 0.05, "Ge": 0.1}, "threshold_shift_V": -0.514, "largest_force_left_eV_per_angstrom": 0.404, "dopants": {"Ge": {"effective_coordination_number": 4.16, "oxygen_bond_angstrom": 1.802, "share_of_its_oxygens_on_Si": 0.44, "share_of_its_oxygens_on_Hf": 0.56}, "Mg": {"effective_coordination_number": 4.34, "oxygen_bond_angstrom": 2.017, "share_of_its_oxygens_on_Si": 0.29, "share_of_its_oxygens_on_Hf": 0.75}}, "Si_O_Si_bridges": 42, "oxygens_on_one_Si": 12, "O_O_bonds": 0}, "structure_from_the_learned_potentials": {"cell_angstrom": [10.5, 10.5, 28.0], "elements": "Si O O Si O O Si O O O O O O O O O O O Si Si O Si O O O O Si Si O O Si O O Si Si O Si O Si Si O O O O Si Si O O O O O O O Si Si O O O Si Si Si O O Si O O O Si O O O Si O O O O Hf O O O O Hf O O O O Hf O O O O O O Hf O Hf O O Hf O O O O Hf Hf Hf Hf Hf O Hf Hf Hf Hf O Hf Hf Hf O Hf O O O O Hf O Hf O O O O O O O O O O Hf O O Hf O Hf O O O Mg O Mg O O Mg Ge O Ge O Mg O Mg Mg O O O", "tags": "001001101000110110010000100110111011001001111000011011011100100101110101111211211112112222121222212212221121211121221122111221112212122211222112111111111111111111", "positions_angstrom": [[9.808, 4.388, 5.951], [6.827, 3.411, 7.745], [9.413, 6.713, 11.997], [0.954, 9.727, 6.398], [6.502, 7.398, 5.402], [5.01, 6.926, 9.826], [2.993, 4.501, 9.144], [2.878, 5.903, 8.307], [8.382, 7.358, 9.75], [0.759, 0.532, 5.413], [5.803, 4.938, 5.954], [9.678, 7.114, 7.406], [1.466, 5.71, 12.694], [6.287, 0.534, 12.202], [9.866, 4.404, 7.566], [3.143, 8.449, 9.049], [0.095, 0.165, 11.969], [4.779, 7.23, 7.24], [6.358, 0.833, 6.386], [9.621, 9.944, 10.932], [8.28, 4.0, 5.557], [10.03, 7.358, 5.843], [0.396, 3.266, 5.458], [7.738, 0.859, 7.285], [6.529, 4.347, 10.12], [0.888, 8.255, 5.717], [6.811, 3.658, 6.148], [9.815, 7.12, 10.514], [4.956, 10.052, 10.278], [4.859, 0.7, 7.103], [0.074, 4.532, 9.002], [3.671, 7.022, 12.057], [5.894, 3.081, 12.355], [3.263, 0.778, 7.537], [5.848, 3.337, 9.04], [3.221, 4.774, 10.743], [3.914, 7.117, 8.583], [10.159, 9.804, 7.42], [6.903, 9.585, 12.546], [6.037, 6.415, 6.598], [4.265, 3.652, 8.564], [3.714, 4.706, 13.379], [5.814, 1.901, 9.787], [1.549, 3.871, 8.864], [5.212, 7.105, 11.419], [0.844, 1.93, 6.263], [7.196, 6.24, 7.756], [6.655, 10.052, 5.405], [10.175, 5.834, 5.276], [3.914, 1.493, 11.794], [0.174, 6.018, 9.684], [2.39, 1.992, 6.826], [2.626, 9.605, 11.37], [5.264, 1.001, 11.016], [7.415, 8.677, 5.8], [10.46, 8.603, 10.468], [9.703, 3.68, 10.065], [3.013, 0.645, 9.141], [9.21, 0.554, 7.932], [8.287, 7.394, 8.175], [10.178, 2.72, 11.268], [6.299, 2.237, 5.542], [8.869, 8.301, 5.155], [3.396, 9.761, 9.951], [10.222, 1.77, 7.463], [8.699, 1.976, 11.64], [8.318, 9.442, 11.807], [6.509, 4.38, 11.737], [7.6, 8.695, 7.442], [9.162, 0.283, 9.565], [2.43, 9.941, 7.066], [2.942, 5.498, 12.181], [3.272, 7.607, 14.909], [1.523, 10.103, 16.781], [6.155, 5.857, 19.234], [6.276, 9.01, 22.833], [5.512, 7.821, 19.09], [7.18, 6.892, 14.642], [2.778, 9.013, 22.835], [9.673, 10.302, 19.112], [0.051, 4.516, 17.507], [6.005, 0.4, 15.543], [2.832, 0.316, 19.19], [4.523, 6.608, 20.831], [2.118, 10.16, 13.963], [3.081, 2.066, 16.96], [4.521, 2.61, 22.407], [9.774, 6.572, 22.792], [1.025, 9.332, 21.022], [2.774, 3.758, 22.845], [8.858, 6.845, 17.246], [6.272, 1.317, 22.778], [5.644, 2.106, 17.803], [2.775, 10.447, 21.302], [1.017, 1.362, 20.822], [6.277, 10.448, 21.305], [4.52, 1.357, 20.822], [9.69, 7.567, 14.947], [9.776, 10.452, 21.308], [9.776, 9.015, 22.84], [4.192, 10.281, 15.868], [4.526, 9.33, 21.016], [8.025, 1.361, 20.826], [4.526, 7.864, 22.412], [0.098, 6.32, 16.371], [7.949, 0.522, 18.615], [1.022, 2.61, 22.412], [2.184, 0.982, 15.496], [6.269, 3.759, 22.835], [8.758, 6.175, 13.726], [7.871, 8.142, 15.989], [9.276, 3.243, 16.36], [8.027, 7.864, 22.412], [6.294, 9.923, 19.228], [6.273, 5.198, 21.311], [2.773, 5.199, 21.318], [2.897, 8.579, 16.585], [1.379, 7.466, 17.208], [1.025, 7.866, 22.417], [9.773, 1.319, 22.783], [6.431, 7.655, 17.292], [3.866, 8.036, 18.186], [2.352, 2.286, 13.859], [9.775, 5.202, 21.318], [8.028, 6.61, 20.83], [1.972, 0.865, 12.255], [7.229, 4.204, 16.584], [1.177, 2.258, 11.032], [8.025, 4.084, 21.025], [8.029, 9.333, 21.02], [1.824, 5.115, 15.627], [2.775, 6.571, 22.788], [7.485, 10.192, 16.738], [2.771, 1.317, 22.773], [1.024, 4.085, 21.03], [6.278, 6.568, 22.783], [1.989, 3.792, 17.128], [9.673, 4.853, 14.954], [4.52, 4.081, 21.02], [8.023, 2.612, 22.412], [9.772, 3.761, 22.844], [3.864, 1.973, 18.878], [0.694, 2.436, 16.057], [1.021, 6.613, 20.834], [4.298, 4.476, 16.483], [2.685, 8.433, 13.161], [7.9, 4.454, 12.708], [1.211, 4.134, 13.928], [5.5, 2.299, 15.09], [5.99, 5.867, 12.072], [7.274, 5.811, 17.729], [5.664, 3.39, 16.53], [10.258, 3.353, 12.834], [8.539, 2.827, 13.169], [2.797, 3.648, 18.971], [1.04, 10.262, 18.679], [6.91, 9.635, 14.216], [4.279, 2.819, 13.328], [3.649, 5.713, 15.074], [8.378, 2.212, 14.756], [8.615, 2.159, 17.807], [5.92, 8.383, 12.08]]}, "structure_after_r2SCAN": {"cell_angstrom": [10.5, 10.5, 28.0], "elements": "Si O O Si O O Si O O O O O O O O O O O Si Si O Si O O O O Si Si O O Si O O Si Si O Si O Si Si O O O O Si Si O O O O O O O Si Si O O O Si Si Si O O Si O O O Si O O O Si O O O O Hf O O O O Hf O O O O Hf O O O O O O Hf O Hf O O Hf O O O O Hf Hf Hf Hf Hf O Hf Hf Hf Hf O Hf Hf Hf O Hf O O O O Hf O Hf O O O O O O O O O O Hf O O Hf O Hf O O O Mg O Mg O O Mg Ge O Ge O Mg O Mg Mg O O O", "tags": "001001101000110110010000100110111011001001111000011011011100100101110101111211211112112222121222212212221121211121221122111221112212122211222112111111111111111111", "positions_angstrom": [[9.808, 4.388, 5.951], [6.827, 3.411, 7.745], [9.738, 6.884, 11.946], [0.954, 9.727, 6.398], [6.502, 7.398, 5.402], [4.977, 6.935, 9.831], [2.983, 4.493, 9.135], [2.878, 5.903, 8.307], [8.434, 7.287, 9.747], [0.759, 0.532, 5.413], [5.803, 4.938, 5.954], [9.678, 7.114, 7.406], [1.456, 5.471, 12.776], [6.289, 0.5, 12.086], [9.866, 4.404, 7.566], [3.109, 8.438, 8.992], [0.079, 0.116, 11.97], [4.779, 7.23, 7.24], [6.358, 0.833, 6.386], [9.611, 9.955, 10.883], [8.28, 4.0, 5.557], [10.03, 7.358, 5.843], [0.396, 3.266, 5.458], [7.738, 0.859, 7.285], [6.45, 4.367, 10.129], [0.888, 8.255, 5.717], [6.811, 3.658, 6.148], [9.935, 7.183, 10.407], [4.969, 10.02, 10.131], [4.859, 0.7, 7.103], [0.093, 4.552, 8.99], [3.557, 6.957, 12.024], [6.245, 3.129, 12.522], [3.263, 0.778, 7.537], [5.841, 3.347, 9.024], [3.199, 4.708, 10.742], [3.914, 7.117, 8.583], [10.159, 9.804, 7.42], [6.885, 9.545, 12.462], [6.037, 6.415, 6.598], [4.265, 3.652, 8.564], [3.843, 4.659, 13.342], [5.869, 1.9, 9.739], [1.55, 3.852, 8.837], [5.108, 7.101, 11.429], [0.844, 1.93, 6.263], [7.196, 6.24, 7.756], [6.655, 10.052, 5.405], [10.175, 5.834, 5.276], [3.982, 1.544, 11.664], [0.286, 6.059, 9.604], [2.39, 1.992, 6.826], [2.658, 9.599, 11.298], [5.285, 0.942, 10.889], [7.415, 8.677, 5.8], [10.481, 8.695, 10.269], [9.685, 3.793, 10.081], [2.996, 0.657, 9.136], [9.21, 0.554, 7.932], [8.287, 7.394, 8.175], [10.067, 2.732, 11.237], [6.299, 2.237, 5.542], [8.869, 8.301, 5.155], [3.393, 9.741, 9.876], [10.222, 1.77, 7.463], [8.582, 1.977, 11.487], [8.286, 9.384, 11.694], [6.588, 4.502, 11.722], [7.6, 8.695, 7.442], [9.138, 0.322, 9.549], [2.43, 9.941, 7.066], [2.925, 5.379, 12.209], [3.077, 7.499, 14.798], [1.434, 9.986, 16.504], [6.097, 5.657, 18.933], [6.225, 8.762, 22.525], [5.464, 7.591, 18.811], [7.437, 6.868, 14.39], [2.726, 8.765, 22.527], [9.648, 10.017, 18.835], [0.019, 4.383, 17.488], [6.044, 0.308, 15.496], [2.786, -0.172, 18.829], [4.471, 6.36, 20.523], [2.168, 10.157, 13.79], [3.006, 1.866, 16.62], [4.47, 2.362, 22.099], [9.723, 6.323, 22.484], [0.973, 9.084, 20.714], [2.723, 3.51, 22.537], [8.871, 6.704, 17.136], [6.221, 1.069, 22.47], [5.674, 1.772, 17.435], [2.724, 10.199, 20.994], [0.965, 1.114, 20.514], [6.225, 10.2, 20.997], [4.469, 1.109, 20.513], [9.907, 7.541, 14.954], [9.724, 10.204, 21.0], [9.725, 8.767, 22.532], [4.364, 9.988, 15.901], [4.474, 9.082, 20.708], [7.974, 1.113, 20.518], [4.475, 7.616, 22.104], [0.186, 6.284, 16.432], [7.971, 0.363, 18.405], [0.971, 2.362, 22.104], [1.874, 0.948, 15.284], [6.218, 3.51, 22.527], [9.083, 6.179, 13.615], [7.982, 8.068, 15.841], [9.155, 3.218, 16.227], [7.976, 7.616, 22.104], [6.216, 9.807, 18.922], [6.221, 4.95, 21.003], [2.722, 4.951, 21.009], [2.933, 8.564, 16.414], [1.265, 7.614, 17.36], [0.974, 7.618, 22.109], [9.721, 1.071, 22.474], [6.474, 7.536, 17.048], [3.858, 7.597, 17.842], [2.293, 2.279, 13.663], [9.723, 4.953, 21.01], [7.976, 6.362, 20.522], [1.974, 0.906, 12.097], [7.169, 4.074, 16.403], [1.034, 2.204, 10.911], [7.974, 3.836, 20.717], [7.977, 9.085, 20.712], [1.848, 5.056, 15.726], [2.724, 6.323, 22.48], [7.623, 10.058, 16.538], [2.719, 1.068, 22.465], [0.972, 3.837, 20.722], [6.226, 6.32, 22.474], [1.899, 3.578, 17.078], [9.778, 4.829, 14.929], [4.469, 3.833, 20.712], [7.971, 2.364, 22.104], [9.721, 3.513, 22.536], [3.835, 1.462, 18.491], [0.566, 2.442, 15.803], [0.969, 6.364, 20.526], [4.29, 4.312, 16.415], [2.608, 8.415, 13.052], [8.064, 4.642, 12.48], [1.033, 3.946, 13.972], [5.41, 2.149, 14.891], [5.903, 5.888, 12.086], [7.253, 5.707, 17.476], [5.62, 3.222, 16.327], [10.1, 3.228, 12.82], [8.223, 2.829, 12.994], [2.819, 3.139, 18.793], [0.934, 9.412, 18.388], [6.936, 9.591, 14.105], [4.369, 2.767, 13.233], [3.616, 5.608, 15.066], [8.247, 2.228, 14.621], [8.619, 2.027, 17.635], [5.794, 8.41, 12.047]]}, "run_times": ["melt and quench of 2 cells with the learned potential PET-MAD, 64 runs (162 atoms): 1,965 to 5,062 s each on 4 vCPUs (AMD EPYC, Intel Xeon).", "r²SCAN relaxation, 128 runs (162 atoms): 95 to 1,274 s each on 16 vCPUs (AMD EPYC, Intel Xeon).", "HSE06 single point, 3 runs (162 atoms): 422 to 584 s each on 16 vCPUs (AMD EPYC)."]}